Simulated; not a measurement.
{"formula": "Sc2InO", "space_group": "Cmcm", "property": "Bader charges", "method": {"name": "r²SCAN, with Bader's analysis of the density", "program": "our DFT code", "known_error": "In our tests on over 100 crystals, our DFT code's and VASP's mean charges of an element differed by 0.01 e in the median, and by about 0.3 e at most, in perchlorates, where our DFT code's match a calculation with all the electrons."}, "notes": ["Sites are numbered by element in the order of the structure's list, and are given only where an element's atoms differ by 0.05 e or more.", "A Bader charge is not an oxidation state: in a salt it's usually smaller, and in an alloy it also counts how the atoms share the space.", "Our own script averages the atoms' charges, and gives any maximum of the density on a bond between two like atoms of a non-metal or metalloid to those atoms.", "Electrons between the atoms, as in an electride, count as an atom's unless the density has a maximum there."], "structure": {"cell": {"a": 4.226, "b": 15.633, "c": 4.237}, "sites": [["Sc", "4c", 0, 0.0844, 0.25], ["Sc", "4c", 0, 0.7496, 0.25], ["In", "4c", 0, 0.423, 0.25], ["O", "4c", 0, 0.2177, 0.25]], "relaxed_in": "r²SCAN", "starting_structure": "a calculated one from the Alexandria database"}, "values": {"mean_charges_e": {"Sc": 1.54, "In": -1.56, "O": -1.52}, "charges_of_unlike_sites_e": {"Sc1": 1.47, "Sc2": 1.61}, "mean_basin_volumes_Å3": {"Sc": 11.8, "In": 34.0, "O": 12.4}}, "ground_state": {"method": "r²SCAN", "program": "our DFT code", "energy_above_hull_meV_per_atom": 31, "magnetic_order": "none"}, "run_times": {"this_property": ["Our DFT code, r²SCAN single point with Bader charges (8 atoms, 672 k-points): 27 s on 4 vCPUs (AMD EPYC)."]}}